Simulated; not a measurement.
{"fragment": "CH3C", "formula": "C2H3", "face": "RuAl(100)", "about": "Part of a network of reactions for the thermal atomic layer deposition of RuAl on itself. The slab was cut from the crystal at rev-vdW-DF2's lattice (a = 2.993 Å), and is 8.8 Å thick, with its lowest 57% of atoms held and Al outermost. In rev-vdW-DF2 it had the lowest surface energy of 8 endings of 5 low-index faces that aren't polar, each in its smallest cell, at chemical potentials midway between those of the film's equilibria with its two neighbouring solids. In rev-vdW-DF2's tests of this slab with Cl, CO and an adatom, a finer k-mesh than the energies' moved an energy of adsorption by up to 0.02 eV (0.9%), a wider cell (where the site was the same) by 0.02 eV (0.9%), and more held layers by 0.02 eV (1.2%), where the percentages are of those energies' mean size.", "method": "Plane-wave PAW DFT. rev-vdW-DF2 made the structures and vibrations, from starts that learned potentials proposed, and r²SCAN+rVV10, optB88-vdW and RPBE are single points on those structures. optB88-vdW is close kin to rev-vdW-DF2, so their agreement shows little, and RPBE has no dispersion, so it binds large fragments too weakly. A star marks what is adsorbed. Each fragment is alone in its cell on a clean face, where a film that grows is crowded and rough. Energies are electronic, with no zero-point energy unless they say so. The slab is Al48Ru36, with its lowest 48 atoms held, in a cell of 1.07 nm² by 25 Å, with a dipole correction. Its k-mesh is 2×2 shifted for structures and 3×3 for energies, which are extrapolated from a Gaussian smearing of 0.2 eV. Each energy had a search for lower electronic states. rev-vdW-DF2's also tested for a magnet, and the other methods have spin only where it found one. Free molecules and solids were relaxed in rev-vdW-DF2 too, in cells and meshes of their own, and each method has one cutoff for them and the slab. Atoms count as bonded within 1.22 times the sum of their covalent radii plus 0.1 Å, and hollows of different stacking aren't told apart. Wavenumbers are with the slab held still, so by the reduced mass the stretch of a bond to one of its atoms is too low, by up to about half where that atom is much the lighter.", "search": "The learned potential PET-MAD relaxed 40 starts, which were made by docking it at random sites. It then tried 16 changes to the lowest. Another learned potential relaxed 96 more starts. DFT relaxed 5 of the proposed structures.", "known_errors": ["Against 9 binding energies of H, O and small molecules on Ru, Rh and Ir, derived from measurements, the mean absolute error was 0.33 eV (29% of the mean size) in rev-vdW-DF2, 0.49 (43%) in r²SCAN+rVV10, 0.33 (29%) in optB88-vdW and 0.29 (25%) in RPBE. In rev-vdW-DF2, all of them were too strong. RPBE's error is mostly that of NH₃ and two alkanes, which it binds too weakly or not at all. In rev-vdW-DF2, 7 differences between them of over 0.2 eV (0.61 on average) were 25% off, and 100% had the right sign. So rev-vdW-DF2 missed our pass mark (0.2 eV and 25%, with differences under 50% off and 85% right in sign). Trends between faces are barely tested. No measured case had a halogen, a precursor or a large ligand, or was on Mo or a compound.", "A random 75 early fragments were searched again, about three times as hard and from another seed. In rev-vdW-DF2 that found a state over 0.1 eV lower (3% of a mean formation energy) in 6 of them, by at most 0.8 eV. The larger ones among them had had about 50 to 65 starts on PET-MAD, where later ones have 112."], "formation_energy_eV": {"reaction": "2 CH4(g) → CH3C* + 2.5 H2(g)", "rev-vdW-DF2": 2.73, "r²SCAN+rVV10": 3.1, "optB88-vdW": 2.68, "RPBE": 3.32, "range": "0.64 eV, 22% of their mean size (0.42 eV without RPBE)", "signs": "agree"}, "in_rev-vdW-DF2": {"bonded": "C to 2 Al and 1 Ru", "bonds_to_the_slab_Å": {"C1–Al(s)": [1.96, 1.96], "C1–Ru(s)": [2.5]}, "own_bonds_Å": {"C1–C2": 1.51, "C2–H3": 1.12, "C2–H4": 1.1, "C2–H5": 1.12}, "bader_charge_e": -1.7, "bader_charges_e": {"C1": -1.56, "C2": 0.0, "H3": -0.08, "H4": 0.02, "H5": -0.08}, "work_function_eV": {"clean": 3.36, "with_it": 3.53}, "d_band_centre_of_the_bonded_atoms_when_clean_eV": -1.24, "largest_move_of_a_slab_atom_Å": 0.18, "wavenumbers_cm-1": "118 135 255 288 335 487 963 992 1052 1358 1364 1417 2689 2697 2923", "structure_Å": "C1 0.00 0.00 1.14; C2 -0.82 0.54 2.29; H3 -1.88 0.19 2.33; H4 -0.37 0.25 3.25; H5 -0.90 1.66 2.33; Ru(s) -0.50 0.33 -1.29; Al(s) 1.56 0.71 0.17; Al(s) -0.05 -1.71 0.17"}, "run_times": ["a search for a fragment's poses with the learned potential PET-MAD (89 atoms): 115 s on 16 vCPUs (AMD EPYC).", "relaxations with a learned potential, and not DFT (89 atoms): 15 s on one shared H100.", "rev-vdW-DF2 relaxation of a slab, 6 runs (84 to 89 atoms): 28 to 140 s each on 16 vCPUs (AMD EPYC).", "rev-vdW-DF2 single point on a slab, with a search for lower electronic states, 3 runs (84 to 89 atoms): 19 to 242 s each on 16 vCPUs (AMD EPYC).", "r²SCAN+rVV10 single point on a slab, with a search for lower electronic states, 2 runs (84 to 89 atoms): 89 to 163 s each on 16 vCPUs (AMD EPYC).", "optB88-vdW single point on a slab, with a search for lower electronic states, 2 runs (84 to 89 atoms): 42 to 57 s each on 16 vCPUs (AMD EPYC).", "RPBE single point on a slab, with a search for lower electronic states, 2 runs (84 to 89 atoms): 21 to 32 s each on 16 vCPUs (AMD EPYC).", "rev-vdW-DF2 force constants of an adsorbate by finite differences in the DFT code (89 atoms): 404 s on 16 vCPUs (AMD EPYC)."]}